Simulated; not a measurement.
{"formula": "Ta3Ge", "space_group": "Pm-3n", "property": "relaxed structure and formation energy", "method": {"name": "r²SCAN", "program": "dft", "known_error": "On alloys and other crystals with few anions or none in our tests, it missed measured formation enthalpies by 0.05 eV per atom and volumes by 1.5% on average. Its competing phases and elements may have used any of our builds. Put on one zero, their energies agreed within 0.13 meV per atom in nine of ten, but about one magnetic run in fifty ended in another state."}, "notes": ["A learned potential took the relaxation's first steps, and DFT finished it. No distortion of lower symmetry was looked for, except any that an order of spins or orbitals brings, so the crystal may be unstable against one.", "The values with spin–orbit coupling rest on a further run, with no atom moved. All the others leave it out.", "The hull is built from a list of measured and predicted phases of these elements, in the same method. Most of those were relaxed by a learned potential and then loosely by DFT, which in a few left the potential's cell as it was.", "In our tests the cohesive energies of 22 transition metals missed by 0.4 eV per atom on average, and a compound carries its elements' errors in proportion.", "The states at the Fermi level are averaged over about 0.1 eV.", "The formation energy is relative to bcc Ta and diamond Ge."], "structure": {"cell": {"a": 5.147}, "sites": [["Ta", "6c", 0.25, 0, 0.5], ["Ge", "2a", 0, 0, 0]], "relaxed_in": "r²SCAN", "before_relaxation": {"source": "a calculated one from the Alexandria database", "space_group": "Pm-3n", "cell": {"a": 5.179}, "sites": [["Ta", "6c", 0.25, 0, 0.5], ["Ge", "2a", 0, 0, 0]]}}, "values": {"formation_energy_eV_per_atom": -0.195, "energy_above_hull_meV_per_atom": 134, "cohesive_energy_eV_per_atom": 7.13, "band_gap_eV": 0.0, "states_at_fermi_level_per_eV_per_atom": 1.21, "unenhanced_sommerfeld_coefficient_mJ_per_K2_per_mol_of_atoms": 2.84, "density_g_per_cm3": 14.99, "volume_Å3_per_atom": 17.05, "magnetic_order": "none", "formation_energy_with_spin_orbit_eV_per_atom": -0.201, "band_gap_with_spin_orbit_eV": 0.0, "states_at_fermi_level_with_spin_orbit_per_eV_per_atom": 1.23, "dimensions_of_bonding": 3, "is_polar": false, "nearest_neighbours_Å": {"Ta–Ta": 2.57, "Ta–Ge": 2.88}, "neighbours": {"Ta": "10 Ta (2 at 2.57 and 8 at 3.15 Å) and 4 Ge at 2.88 Å", "Ge": "12 Ta at 2.88 Å [icosahedron]"}, "lowest_mixture_of_other_formulas": [{"formula": "Ta2Ge", "space_group": "Pnma", "share_of_atoms": 0.75, "formation_energy_eV_per_atom": -0.383, "structure_is_from": "OQMD"}, {"formula": "Ta", "space_group": "P-42_1m", "share_of_atoms": 0.25, "formation_energy_eV_per_atom": -0.01, "lies_below_the_elements_reference": true, "structure_is_from": "the Materials Project"}], "energy_above_that_mixture_meV_per_atom": 95}, "measured": ["Measured: band gap 0 eV (A15 (Cr3Si type), a metal, no gap).", "Measured on Ta3Ge (Fe3P type, I-4): density 14.83 g/cm³ (X-ray density, X-ray powder diffraction)."], "notes_on_the_results": {"notes": ["The crystal lies 134 meV per atom above another structure of this formula, one from the Materials Project in space group P4_2/n. That structure has a formation energy of −0.329 eV per atom and 17.2 Å³ per atom, and is listed with 32 atoms in its primitive cell. On its own mesh of k-points, that structure's gap is zero in r²SCAN. The Materials Project or the COD lists a sample in that space group.", "The relaxed crystal is itself among the listed phases, one built by analogy with a form of Nb₃Ge.", "No lower state came from starting with parallel or opposed spins."]}, "run_times": {"relaxation_and_ground_state": ["The learned potential PET-MAD, first guess at the structure, which DFT may not use (8 atoms): 14 s on 4 vCPUs (AMD EPYC).", "r²SCAN single point, 9 runs: from 7 s (8 atoms, 256 k-points, light settings) to 34 s (16 atoms, 128 k-points, spin-polarised, light settings) on 4 vCPUs (Intel Xeon), summing to 2.6 min.", "r²SCAN single point, 2 runs (16 atoms, 128 k-points, spin-polarised, light settings): 8 to 14 s each on 16 vCPUs.", "r²SCAN relaxation (8 atoms, 7×7×7 k-mesh, 4 steps): 10 s on 4 vCPUs (Intel Xeon).", "r²SCAN single point with band energies, 2 runs (8 atoms, 500 k-points, bands at 78 k-points): 11 to 28 s each on 4 vCPUs (Intel Xeon).", "r²SCAN single point with density of states (8 atoms, 128 k-points, 1,024-point k-mesh for the density of states): 11 s on 4 vCPUs (Intel Xeon).", "r²SCAN+SOC single point with density of states (8 atoms, 128 k-points, 1,024-point k-mesh for the density of states): 7 s on 16 vCPUs (AMD EPYC).", "Together these used 23 vCPU-minutes."]}}